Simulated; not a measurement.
{"formula": "MgIrTaO6", "space_group": "P4_2nm", "property": "effective masses", "method": {"name": "r²SCAN without spin–orbit coupling or phonons, as the bare bands' conductivity masses, averaged over each edge's carriers at 300 K", "program": "The DFT code and BoltzTraP2 26.3.1"}, "notes": ["A carrier's mass is the harmonic mean over directions.", "The distance to the next band is the least at one k-point, among the states within 0.1 eV of the edge.", "Spin–orbit coupling on its heavy atoms can change the masses markedly.", "The moments are held in their order, which a real crystal may have lost at 300 K. Another order, even of nearly the same energy, can halve or double a heavy mass.", "Values are capped at 50 mₑ. A heavier mass is only rough, and the interpolation's noise can make it far too light.", "The remaining notes are on the crystal's structure and ground state.", "The magnetic orders were compared without spin–orbit coupling, which is strong on Ir, and can change which is lowest.", "r²SCAN can choose the wrong magnetic order, or give one to a crystal that really has none."], "caution": "Some of these results are doubtful; see the notes after them.", "values": {"electron_mass_mₑ": 6.0, "electron_masses_by_direction_mₑ": {"in the ab plane": 4.0, "along c": "over 50"}, "electron_density_of_states_mass_mₑ": 10, "effective_density_of_conduction_states_at_300_K_per_cm3": 8.2e+20, "distance_to_the_next_conduction_band_of_its_spin_eV": 0.0, "hole_mass_mₑ": 6.3, "hole_masses_by_direction_mₑ": {"in the ab plane": 4.7, "along c": 18}, "hole_density_of_states_mass_mₑ": 10, "effective_density_of_valence_states_at_300_K_per_cm3": 8.1e+20, "distance_to_the_next_valence_band_of_its_spin_eV": 0.0}, "structure": {"cell": {"a": 4.644, "c": 9.248}, "sites": [["Mg", "2a", 0, 0, 0], ["Ir", "2a", 0, 0, 0.3314], ["Ta", "2a", 0, 0, 0.6642], ["O", "4c", 0.1906, 0.1906, 0.499], ["O", "4c", 0.1993, 0.1993, 0.1725], ["O", "4c", 0.2078, 0.2078, 0.8239]], "relaxed_in": "r²SCAN", "starting_structure": "a calculated one from the Alexandria database"}, "ground_state": {"method": "r²SCAN", "program": "dft", "energy_above_hull_meV_per_atom": 75, "magnetic_order": "antiferromagnetic"}, "notes_on_the_results": {"notes": ["Electrons: 4.05 mₑ in the ab plane and 120 along c, with a harmonic mean of 5.98. Their density-of-states mass, with all bands and valleys, is 10.2 mₑ. At the edge's own wavevector, the next band of its spin lies 0.02 eV higher. Among the states within 0.1 eV of the edge, that vertical distance falls to zero.", "The gap of these bands, 0.43 eV, is well under HSE06's, 1.65, but HSE06 can overstate the gaps of such compounds, so either may be the nearer.", "The real crystal may be a metal, without these band edges.", "The magnetic cell is twice as large as the crystal's primitive cell. That folds the bands, so the next band can be the same one, brought from another wavevector.", "The remaining notes are on the crystal's structure and ground state.", "The ground state's band edges weren't searched for again with spin–orbit coupling, so its gap with that may be too wide.", "Without a U, the gap in r²SCAN of a compound with moments on an open d shell can be several times too narrow.", "By the formula's charges, its Ir has four 5d electrons, and in an octahedron spin–orbit coupling usually leaves such an ion with no moment (J = 0). So the real crystal may well have no moments on Ir, and no order of them. In our tests K₂OsBr₆ and Ba₂YIrO₆ kept their moments even with the coupling, though both are really non-magnetic (Warzanowski et al., doi:10.1103/PhysRevB.108.125120, 2023; and Hammerath et al., arXiv:1707.06027, 2017)."], "on_the_method": {"known_error": "We have no test on magnets or on bands as narrow as its electrons' and holes', whose masses depend strongly on the functional, and whose real carriers often hop as small polarons."}}, "run_times": {"this_property": ["r²SCAN single point with band energies, 6 runs (36 atoms, 100 k-points, spin-polarised): from 18 s (bands at 2 k-points) to 4.5 min (bands at 320 k-points) on 16 vCPUs (AMD EPYC), summing to 12 min.", "BoltzTraP2, band interpolation and Boltzmann transport (36 atoms, 18 bands, 145 irreducible k-points): 6 s on 4 vCPUs (AMD EPYC).", "Together these used 3.2 vCPU-hours."]}}